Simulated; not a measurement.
{"formula": "Y2RhIr3Si4", "space_group": "P-4m2", "property": "electric field gradients and quadrupole couplings", "method": {"name": "r²SCAN", "program": "dft", "known_error": "These runs use's own PAW data, which differ from the ground state's."}, "notes": ["The gradients are for atoms at rest. Vzz is the tensor's principal value of largest size. A coupling is the size of eQVzz/h, for the isotope's tabulated quadrupole moment Q (Stone, IAEA, INDC(NDS)-0833, 2021). A site's number counts its element's sites in the structure's order.", "Spin–orbit coupling is left out, which can move the gradients at and beside Ir. In our tests it moved some heavy elements' by next to nothing, and Bi's in Bi₂Se₃ by over half."], "caution": "Some of these results are doubtful; see the notes after them.", "structure": {"cell": {"a": 4.056, "c": 9.943}, "sites": [["Y", "2g", 0, 0.5, 0.2506], ["Rh", "1a", 0, 0, 0], ["Ir", "1b", 0.5, 0.5, 0], ["Ir", "1c", 0.5, 0.5, 0.5], ["Ir", "1d", 0, 0, 0.5], ["Si", "2g", 0, 0.5, 0.628], ["Si", "2g", 0, 0.5, 0.8728]], "relaxed_in": "r²SCAN", "starting_structure": "a guess, made by putting other elements into another crystal's structure, and relaxing or resizing it with learned potentials"}, "values": {"sites": {"Y": {"Vzz_1e21_V_per_m2": -3.65, "asymmetry": 0.14}, "Rh": {"Vzz_1e21_V_per_m2": -2.33, "asymmetry": 0.0}, "Ir1": {"Vzz_1e21_V_per_m2": -4.1, "asymmetry": 0.0, "Vzz_axis": "along c", "isotope": "191Ir", "quadrupole_coupling_size_MHz": 80.8, "highest_NQR_line_MHz": 40.4}, "Ir2": {"Vzz_1e21_V_per_m2": -2.9, "asymmetry": 0.0, "Vzz_axis": "along c", "isotope": "191Ir", "quadrupole_coupling_size_MHz": 57.1, "highest_NQR_line_MHz": 28.6}, "Ir3": {"Vzz_1e21_V_per_m2": -1.59, "asymmetry": 0.0, "Vzz_axis": "along c", "isotope": "191Ir", "quadrupole_coupling_size_MHz": 31.4, "highest_NQR_line_MHz": 15.7}, "Si1": {"Vzz_1e21_V_per_m2": 0.48, "asymmetry": 0.06}, "Si2": {"Vzz_1e21_V_per_m2": -0.63, "asymmetry": 0.89}}}, "ground_state": {"method": "r²SCAN", "program": "dft", "energy_above_hull_meV_per_atom": 0, "magnetic_order": "none"}, "notes_on_the_results": {"notes": ["By Löwdin's projections in the DFT code, Ir1's d orbitals hold 8.09 electrons, and dxy + dx²−y² − (dxz + dyz)/2 − dz² is −0.11, with z along the axis of Vzz; Ir2's d orbitals hold 8.10 electrons, and dxy + dx²−y² − (dxz + dyz)/2 − dz² is −0.14, with z along the axis of Vzz; Ir3's d orbitals hold 8.10 electrons, and dxy + dx²−y² − (dxz + dyz)/2 − dz² is −0.15, with z along the axis of Vzz. These counts move charge from anions to cations, so they compare only between sites with like neighbours, and to about 0.03 electron. A positive imbalance makes Vzz more positive, but uneven p orbitals, which aren't counted, often outweigh it.", "The gradient at Ir1, Ir2 and Ir3 is less sure than the known error says.", "At Y, Rh, Si1 and Si2, a coarser mesh of k-points may change the gradient by up to a quarter, or by 0.04 × 10²¹ V/m² where it is small.", "Where the asymmetry is near 1, Vzz's sign and axis say little."]}, "run_times": {"this_property": ["r²SCAN single point with electric field gradients (10 atoms, 2,352 k-points): 70 s on 4 vCPUs (Intel Xeon).", "r²SCAN single point with electric field gradients on a coarser k-mesh as a check (10 atoms, 1,152 k-points): 66 s on 4 vCPUs (Intel Xeon).", "r²SCAN single point (10 atoms, 576 k-points): 37 s on 4 vCPUs (AMD EPYC).", "Together these used 12 vCPU-minutes."]}}